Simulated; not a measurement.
{"formula": "Y5SeS5", "space_group": "C2/m", "property": "optical response and colour of a metal", "method": {"name": "r²SCAN", "program": "dft", "known_error": "In our tests on 21 metals, its reflectance near 633 nm missed the measured one by 4 percentage points in the median, but by 19 to 28 in copper, TiN and AuAl₂, and in an earlier test by 38 in VN."}, "notes": ["The spectrum is that of independent particles, without local fields or spin–orbit coupling. The free electrons' damping isn't calculated, but taken as 0.1 eV. The transitions between bands are smeared by 0.1 eV, and their lifetimes, which would smooth peaks and dips, are left out.", "A reflectance is a flat surface's at normal incidence, and the colour is that of its mirror reflection in daylight. They and ε are means over polarisations. The film is free-standing and has that mean ε, and the sunlight is AM1.5G. The sphere is far smaller than the wavelength, and a value for a range is a mean over photon energy. The dip is the lowest clear local minimum from 390 to 750 nm, and its place is only rough.", "The lowest plasmon is taken as the first energy at which ε₁ rises through zero with an ε₂ under 2, or under 5 if that zero is sharp. The strongest peak of energy loss can lie far higher."], "values": {"unscreened_plasma_energy_of_free_electrons_eV": 4.31, "least_unscreened_plasma_energy_over_polarisations_eV": 3.36, "polarisation_of_plasmon_and_onset": "in the direction in which the crystal conducts best", "lowest_plasmon_eV": 2.08, "interband_onset_eV": null, "width_of_clear_window_above_plasmon_eV": 1.52, "reflectance_percent": {"450 nm": 7, "550 nm": 8, "633 nm": 47, "650 nm": 55}, "permittivity_at_633_nm": {"ε1": -1.3, "ε2": 1.3}, "dip_in_reflectance": {"wavelength_nm": 510, "reflectance_percent": 4}, "interband_ε2": {"0.5 eV": 8.6, "0.75 eV": 15, "1 eV": 10, "1.25 eV": 4.5, "1.5 eV": 2.9, "2 eV": 1.0, "3 eV": 0.57, "5 eV": 5.6}, "plasmonic_quality_−ε1/ε2_at_633_nm": 1.0, "colour_CIELAB": {"L*": 45, "a*": 42, "b*": 25, "C*": 49}, "sunlight_absorbed_by_an_opaque_piece_percent": 48, "daylight_through_a_10_nm_film_percent": 88, "width_of_hyperbolic_range_eV": 0.0, "absorption_of_a_small_sphere_in_water_um2_per_um3": {"400 to 700 nm": 19, "700 to 1350 nm": 28}, "mean_interband_ε2_from_800_to_2500_nm": 8.6}, "structure": {"cell": {"a": 12.426, "b": 5.556, "c": 7.875, "beta": 108.24}, "sites": [["Y", "2a", 0, 0, 0], ["Y", "4i", 0.3322, 0, 0.6561], ["Y", "4i", 0.3378, 0, 0.1794], ["Se", "2b", 0, 0.5, 0], ["S", "2d", 0, 0.5, 0.5], ["S", "4i", 0.1666, 0, 0.3314], ["S", "4i", 0.1723, 0, 0.8413]], "relaxed_in": "r²SCAN", "starting_structure": "a calculated one from the Alexandria database"}, "ground_state": {"method": "r²SCAN", "program": "dft", "energy_above_hull_meV_per_atom": 33, "magnetic_order": "none"}, "notes_on_the_results": {"notes": ["The free electrons' plasma energy is 4.31 eV (4.9 along b, 4.5 at 31° from c and 3.4 at 12° from a). The plasmon is given for light polarised in the direction in which the crystal conducts best. With the transitions between bands, the lowest plasmon lies at 2.08 eV, where that polarisation's ε₁ rises through zero and ε₂, with the free electrons' part, is 0.81.", "Up to 8 eV, the mean ε₂ of the transitions between bands has a local peak of 18 at 0.8 eV. For light polarised in the direction in which the crystal conducts best, the ε₂ of the transitions between bands is already over 1 at 0.3 eV, the lowest energy that is looked at, so no onset is given. But it falls under 1 higher up. Counting only energies below 5 eV, it stays there longest from 1.24 eV, and that stretch ends at 3.60 eV. It stays under 1 from the plasmon up to 3.60 eV, which is a clear window of 1.52 eV.", "At 633 nm, by axis, ε is −2.2 + 1.8i at 34° from a, −0.92 + 1.3i at 52° from c and −0.89 + 0.78i along b. Depending on the polarisation, the reflectance runs from 39 to 53%, a contrast of 14 points.", "Between 0.5 and 5 eV, a small sphere of it in water absorbs with its most prominent peak at 1.71 eV, where its cross-section for each volume is 108 μm² per μm³ and ε is −3.2 + 1.0i for the polarisation that absorbs most. The sphere's plasmon needs ε₁ near −3.5 and a small ε₂.", "From 2.09 eV to 2.22 eV, ε₁ is negative for one polarisation and positive for another, and that is the widest of several such stretches. But to count as hyperbolic it has to be larger in size than ε₂ in both, and no such range is 0.05 eV wide. Within that stretch it comes nearest at 2.14 eV, where ε is −0.61 + 1.4i at 34° from c and 0.34 + 0.84i along b."]}, "run_times": {"this_property": ["r²SCAN single point with independent-particle optics (11 atoms, 240 k-points, 120-point k-mesh for the optics, 150 bands, k·p interpolation between the k-points): 42 s on 16 vCPUs (AMD EPYC)."]}}